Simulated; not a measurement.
{"formula": "HgCd7Te8", "space_group": "F-43m", "property": "electric field gradients and quadrupole couplings", "method": {"name": "r²SCAN+rVV10", "program": "dft", "known_error": "In our tests on 74 crystals, 83 quadrupole couplings of various elements lay typically 10% from the measured ones, and within 25% four times in five, though small ones can be far off."}, "notes": ["The gradients are for atoms at rest. Vzz is the tensor's principal value of largest size. A site's number counts its element's sites in the structure's order.", "Spin–orbit coupling is left out, which can move the gradients at and beside Hg and Te. In our tests it moved some heavy elements' by next to nothing, and Bi's in Bi₂Se₃ by over half.", "The remaining notes are on the crystal's structure and ground state.", "Without spin–orbit coupling, a narrow gap in r²SCAN+rVV10 of a compound of Sb, Te, Hg or Tl can be too wide as well as too narrow.", "With spin–orbit coupling a gap in r²SCAN+rVV10 is usually too narrow, so it needn't be nearer the real one than the gap without."], "caution": "The crystal's structure or ground state is in some doubt; see the notes after the results.", "structure": {"cell": {"a": 13.037}, "sites": [["Hg", "4a", 0, 0, 0], ["Cd", "4b", 0.5, 0.5, 0.5], ["Cd", "24g", 0.0003, 0.25, 0.25], ["Te", "16e", 0.375, 0.375, 0.375], ["Te", "16e", 0.8747, 0.8747, 0.8747]], "relaxed_in": "r²SCAN+rVV10", "starting_structure": "an ordered model of a disordered alloy, made by putting other elements into a structure from the Materials Project or the Crystallography Open Database and relaxing it with the learned potential PET-OMat"}, "values": {"sites": {"Hg": {"Vzz_1e21_V_per_m2": 0.0}, "Cd1": {"Vzz_1e21_V_per_m2": 0.0}, "Cd2": {"Vzz_1e21_V_per_m2": 0.166, "asymmetry": 0.13, "Vzz_axis": "along ⟨110⟩"}, "Te1": {"Vzz_1e21_V_per_m2": 0.063, "asymmetry": 0.0}, "Te2": {"Vzz_1e21_V_per_m2": 7.6, "asymmetry": 0.0}}}, "ground_state": {"method": "r²SCAN+rVV10", "program": "dft", "energy_above_hull_meV_per_atom": 2, "magnetic_order": "none"}, "notes_on_the_results": {"notes": ["The remaining notes are on the crystal's structure and ground state.", "The ground state's band edges weren't searched for again with spin–orbit coupling, so its gap with that may be too wide."]}, "run_times": {"this_property": ["r²SCAN+rVV10 single point with electric field gradients (16 atoms, 4×4×4 k-mesh): 52 s on 4 vCPUs (Intel Xeon)."]}}